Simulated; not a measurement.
{"material": "Hf0.5Zr0.5O2 with Al on 6.25% of the cation sites and compensating vacancies on 1.56% of the O sites, as a (111) film at -2% biaxial strain", "series": ["Hf0.5Zr0.5O2 with 2 Al on cation sites and 1 anion vacancy, in a cell of 32 formula units, as a (111) film: the strain changes", "Fluorite oxides with 2 Al on cation sites and 1 anion vacancy, in a cell of 32 formula units, as a (111) film at -2% strain: the host changes", "Hf0.5Zr0.5O2 with 2 X on cation sites and 1 anion vacancy, in a cell of 32 formula units, as a (111) film at -2% strain: the element X changes", "Hf0.5Zr0.5O2 with 2n Al on cation sites and n anion vacancies, in a cell of 32 formula units, as a (111) film at -2% strain: the number n changes"], "method": "Plane-wave PAW DFT in our DFT code, with static nuclei, in a neutral periodic cell of 32 formula units, Hf15Zr15Al2O63. Structures were searched with the learned potential PET-MAD, which also proposed the steps, and relaxed on r²SCAN+rVV10's forces at the k-point (¼, ¼, ¼). Values in r²SCAN, PBEsol and LDA are each relaxed again in that functional, on its own lattice, and HSE06's are single points on the r²SCAN+rVV10 structures. Energies, gaps and charges are taken on four k-points that include Γ, after a search for lower electronic states, which also tries spin in the main method, and in the others if the gap is narrow. A gap is between the last filled and the first empty level there, a defect's included. The smooth cutoff is centred at 570 eV, or 510 eV in HSE06. The film is a bulk cell with no surfaces, whose plane is held at this strain from the same composition's stress-free polar phase (positive is tensile). It can stretch and shear out of that plane. The polar phase's long axis is a, its polar and spacer layers alternate along b, and its polar axis is c. Space groups are those of the pure oxides. The starting state was tested for a plateau by relaxing its atoms further, towards 0.001 eV/Å, and then its cell if they moved, and any fall of over 0.5 meV per formula unit was kept. The reversed states and any minimum on a route weren't tested so. The cations are in one fixed quasi-random arrangement. Coordinations are Hoppe's effective ones, with their weighted bond lengths. The dopants' and vacancies' sites aren't searched again in the reversed state, so it can differ in energy. Uniform reversal is a climbing elastic band on which the rows of anions along c are held in step, as is the ions' net shift along a and b. The atoms are otherwise free. A barrier is its top over the starting state. That top wasn't tested for a second unstable direction, so a lower way may lie beside it. The polarisation is half the charge that a reversal moves along c, by Berry phases. Those phases, and the images' and the reversed state's energies, are at (¼, ¼, ¼). The steepest slope is the field along c at which the band's own path would run downhill throughout. Nothing is relaxed in a field, so it only estimates the intrinsic coercive field. Real films switch by nuclei and moving walls, at lower fields. The free path holds no atoms, and its barrier depends on the cell's size. It was searched with PET-MAD, on which its way between the saddles rests. The other methods have only the saddle that is highest in the main one.", "known_errors": ["The checks against measurements give mean differences, for r²SCAN+rVV10 unless another method is named. Our marks were set beforehand. A value's is in brackets, and changes between compositions or stresses have to be within 50% of their size, with 80% going the right way.", "The polarisation by the tetragonal route, against spontaneous ones inferred from Y-doped HfO2 films: 12% off on 3 values (mark 20%). This met our marks.", "That polarisation, against √3 times the remanent one of (111) HfO2 films with Ce, Y or Zr: 2.1 times as large on 5 values (mark 20%); the changes are 46% off; 2 of 2 go the right way. This missed our marks. A remanent value counts only the part of a film that is polar and switches.", "The steepest slope of a uniform reversal's energy against its polarisation, on the route where it's least, against the coercive fields along c of (111) HfO2 films with Ce, Y or Zr: 7.7 times as large on 5 values (mark 50%). This missed our marks. Films switch by nuclei and moving walls.", "Barriers have no measured values. Other dopants weren't checked, nor the effects of vacancies or strain.", "VASP's r²SCAN+rVV10 differs by 4% on 22 barriers (of 74 meV per formula unit on average).", "In undoped crystals, on 24 barriers (of 106 meV per formula unit on average), the differences from the RPA are 5% for r²SCAN+rVV10, 7% for r²SCAN, 5% for PBEsol, 9% for LDA and 12% for HSE06.", "The free path is searched twice, the second time harder, and the lower sound one is kept. ", "Our DFT code warns that the Berry phases' mesh is coarse, but 2×2×4 k-points changed 15 polarisations by 0.3% at most.", "Another quasi-random arrangement of the dopants changed 48 uniform barriers by 11% on average, and 37 meV per formula unit at most."], "doubts": ["Some of these results are doubtful; see the notes after them."], "starting_state": {"r²SCAN+rVV10": {"a_b_c_A": [5.217, 5.025, 5.044], "angles_deg": [87.7, 88.1, 87.9], "volume_per_cation_site_A3": 32.99, "by_element": {"Al": {"coordination": 4.3, "bond_A": 1.839, "bader_charge_e": 2.59}, "Hf": {"coordination": 6.4, "bond_A": 2.113, "bader_charge_e": 2.73}, "Zr": {"coordination": 6.5, "bond_A": 2.13, "bader_charge_e": 2.69}, "O": {"coordination": 3.2, "bond_A": 2.101, "bader_charge_e": -1.37}}, "mean_anion_shifts_from_fluorite_A": {"tetragonal_along_a": 0.337, "polar_along_c": 0.17, "antipolar_along_c": 0.166}, "mean_stress_in_the_plane_GPa": -4.0}, "gap_eV": {"r²SCAN+rVV10": 4.12, "HSE06": 5.26}}, "uniform_reversal": {"by the tetragonal structure": {"motion": "The threefold oxygens go back through their fluorite sites, and the same layers end polar.", "no_band_to_a_reversed_state": "In r²SCAN+rVV10 the reversed state relaxed to a structure nearer to the tetragonal phase. It ended 0.27 Å rms from the pure tetragonal phase, with 0 atoms over 0.7 Å from its sites, and 21% of the way to the antipolar phase.", "barrier_to_the_tetragonal_phase_meV_per_formula_unit": {"r²SCAN+rVV10": 0.3}, "r²SCAN+rVV10": {"tetragonal_minimum": "a distorted one, in which only 42% of the Hf and Zr that could have eight bonds keep them", "anions'_mean_travel_against_the_cations_A": 0.073, "effective_charge_of_an_anion_over_that_travel_e": -1.95, "images": {"charge_switched_uC_per_cm2": [0.0, 2.5, 4.0, 7.2, 9.6, 11.9, 13.5], "energy_meV_per_formula_unit": [0.0, 0.3, 0.3, -1.3, -4.0, -6.7, -7.8], "largest_force_left_eV_per_A": 0.03}}, "top": {"r²SCAN+rVV10": {"a_b_c_A": [5.22, 5.032, 5.049], "angles_deg": [87.6, 88.0, 87.8], "volume_per_cation_site_A3": 33.08, "by_element": {"Al": {"coordination": 4.2, "bond_A": 1.833, "bader_charge_e": 2.59}, "Hf": {"coordination": 6.4, "bond_A": 2.113, "bader_charge_e": 2.73}, "Zr": {"coordination": 6.4, "bond_A": 2.129, "bader_charge_e": 2.69}, "O": {"coordination": 3.2, "bond_A": 2.1, "bader_charge_e": -1.37}}, "mean_anion_shifts_from_fluorite_A": {"tetragonal_along_a": 0.336, "polar_along_c": 0.157, "antipolar_along_c": 0.147}, "mean_stress_in_the_plane_GPa": -3.3}, "gap_eV": {"r²SCAN+rVV10": 4.13, "HSE06": 5.27}}}, "with the layers changing roles": {"motion": "The spacer layers turn polar as the polar ones turn into spacers. Halfway is the Pbcn structure, or the tetragonal one where the antipolar shift vanishes.", "no_band_to_a_reversed_state": "In r²SCAN+rVV10 the reversed state relaxed to a structure nearer to the tetragonal phase. It ended 0.28 Å rms from the pure tetragonal phase, with 0 atoms over 0.7 Å from its sites, and 21% of the way to the antipolar phase."}, "across the cation planes": {"motion": "The threefold oxygens go on through a plane of cations, by the Pbcm structure. That moves charge the opposite way to the other two routes.", "barrier_meV_per_formula_unit": {"r²SCAN+rVV10": 131.1, "r²SCAN": 146.6, "HSE06": 164.6}, "polarisation_uC_per_cm2": {"r²SCAN+rVV10": 77.8, "r²SCAN": 78.4}, "steepest_slope_as_a_field_there_and_back_MV_per_cm": {"r²SCAN+rVV10": [17.1, 14.0], "r²SCAN": [18.3, 14.6]}, "reversed_state's_energy_meV_per_formula_unit": {"r²SCAN+rVV10": 15.4, "r²SCAN": 17.5}, "r²SCAN+rVV10": {"polarisation_normal_to_the_film_uC_per_cm2": 46.9, "anions'_mean_travel_against_the_cations_A": 0.81, "effective_charge_of_an_anion_over_that_travel_e": -2.01, "images": {"charge_switched_uC_per_cm2": [0.0, 7.8, 16.7, 26.2, 37.7, 51.1, 66.5, 85.6, 103.1, 120.5, 135.7, 147.5, 155.5], "energy_meV_per_formula_unit": [0.0, 4.4, 16.3, 38.8, 77.1, 110.8, 125.2, 130.9, 121.5, 94.2, 57.8, 25.2, 15.4], "largest_force_left_eV_per_A": 0.04}}, "top": {"r²SCAN+rVV10": {"a_b_c_A": [5.196, 4.931, 4.98], "angles_deg": [89.5, 89.0, 89.2], "volume_per_cation_site_A3": 31.89, "by_element": {"Al": {"coordination": 5.1, "bond_A": 1.906, "bader_charge_e": 2.59}, "Hf": {"coordination": 6.3, "bond_A": 2.112, "bader_charge_e": 2.71}, "Zr": {"coordination": 6.3, "bond_A": 2.124, "bader_charge_e": 2.67}, "O": {"coordination": 3.1, "bond_A": 2.091, "bader_charge_e": -1.36}}, "mean_anion_shifts_from_fluorite_A": {"tetragonal_along_a": 0.374, "polar_along_c": 0.611, "antipolar_along_c": 0.61}, "mean_stress_in_the_plane_GPa": -5.1}, "gap_eV": {"r²SCAN+rVV10": 3.82, "HSE06": 4.97}}}}, "lowest_free_path_found": {"search": "PET-MAD relaxed 2 paths, towards 1 reversed state. The one that was kept, by its r²SCAN+rVV10 top, began as the route across the cation planes, taken by single rows of oxygen. It has 8 high summits in PET-MAD, of which r²SCAN+rVV10 refined 1.", "barrier_meV_per_formula_unit": {"r²SCAN+rVV10": 43.2, "HSE06": 46.9}, "PET-MAD": {"deepest_well_on_the_way_under_both_polar_states_meV_per_formula_unit": 2}, "r²SCAN+rVV10": {"barrier_eV_per_cell": 1.38, "barrier_over_the_lowest_uniform_one": 0.33, "rows_of_oxygen_at_the_top": {"under a fifth of the way": 4, "on their way": 4, "over four fifths of the way": 0}}, "top": {"r²SCAN+rVV10": {"a_b_c_A": [5.184, 5.011, 5.084], "angles_deg": [87.5, 88.0, 88.4], "volume_per_cation_site_A3": 32.96, "by_element": {"Al": {"coordination": 5.1, "bond_A": 1.918, "bader_charge_e": 2.59}, "Hf": {"coordination": 6.6, "bond_A": 2.117, "bader_charge_e": 2.72}, "Zr": {"coordination": 6.5, "bond_A": 2.129, "bader_charge_e": 2.68}, "O": {"coordination": 3.3, "bond_A": 2.105, "bader_charge_e": -1.37}}, "mean_anion_shifts_from_fluorite_A": {"tetragonal_along_a": 0.324, "polar_along_c": 0.371, "antipolar_along_c": 0.381}, "mean_stress_in_the_plane_GPa": -3.6}, "gap_eV": {"r²SCAN+rVV10": 4.26, "HSE06": 5.4}}}, "changes": {"from": "Hf0.5Zr0.5O2 with Al on 6.25% of the cation sites and compensating vacancies on 1.56% of the O sites, as a (111) film at 0% biaxial strain", "the barrier to uniform reversal across the cation planes, in meV per formula unit": {"r²SCAN+rVV10": -13.7, "r²SCAN": -11.0, "HSE06": -7.8, "methods_agree_on_the_sign": "yes among these, but the polar phase isn't kept in PBEsol and LDA"}, "the barrier on the lowest free path found, in meV per formula unit": {"methods_agree_on_the_sign": "yes among these, but the polar phase isn't kept in PBEsol and LDA, and there is no value in r²SCAN", "note": "In the other case the free path's top may not be its true saddle. Its record lists a further doubt on this. The two paths lead to different reversed states, by different routes, which the methods can rank differently."}, "the polarisation that reverses across the cation planes, in μC/cm²": {"r²SCAN+rVV10": 5.0, "r²SCAN": 4.1, "methods_agree_on_the_sign": "yes among these, but the polar phase isn't kept in PBEsol and LDA"}}, "r²SCAN+rVV10_structure_at_the_top_across_the_cation_planes": {"cell_A": [[10.393, 0.024, 0.058], [0.122, 9.861, 0.058], [0.122, 0.024, 9.959]], "fractional_positions": {"Al": "0.9927 0.0320 0.9653; 0.2304 0.5146 0.2132", "Hf": "0.0176 0.0043 0.4655; 0.9836 0.2339 0.7245; 0.0155 0.5137 0.4819; 0.9901 0.7376 0.2295; 0.2656 0.2519 0.4654; 0.2636 0.7272 0.4654; 0.4790 0.2510 0.2301; 0.4854 0.2379 0.7331; 0.5174 0.5035 0.9737; 0.5147 0.5214 0.4714; 0.4818 0.7377 0.2134; 0.7342 0.0161 0.7135; 0.7650 0.2380 0.9679; 0.7661 0.2418 0.4649; 0.7740 0.7490 0.9637", "Zr": "0.9892 0.2394 0.2113; 0.0191 0.5043 0.9729; 0.9881 0.7485 0.7271; 0.2368 0.0121 0.2364; 0.2335 0.0140 0.7037; 0.2602 0.2314 0.9618; 0.2303 0.5014 0.7239; 0.2694 0.7264 0.9719; 0.5142 0.0138 0.9889; 0.5171 0.0102 0.4759; 0.4845 0.7431 0.7313; 0.7355 0.0125 0.2167; 0.7381 0.5157 0.2081; 0.7350 0.5123 0.7224; 0.7649 0.7367 0.4617", "O": "0.1230 0.1161 0.0858; 0.1250 0.1606 0.3448; 0.1239 0.1627 0.5904; 0.1163 0.1180 0.8469; 0.0697 0.4214 0.1855; 0.1976 0.4334 0.5136; 0.0443 0.4270 0.7231; 0.1991 0.4231 0.9465; 0.1285 0.6494 0.0976; 0.1324 0.6278 0.3413; 0.1241 0.6610 0.5969; 0.1247 0.6487 0.8467; 0.0603 0.9223 0.2546; 0.2072 0.9273 0.4665; 0.0515 0.9306 0.6732; 0.3703 0.1142 0.1055; 0.3769 0.1059 0.3513; 0.3771 0.1128 0.5963; 0.3710 0.0870 0.8523; 0.3006 0.3479 0.2461; 0.4475 0.3356 0.4613; 0.2997 0.3111 0.7371; 0.4445 0.3184 0.9631; 0.3687 0.5889 0.0969; 0.3740 0.6037 0.3399; 0.3743 0.6117 0.6003; 0.3767 0.5952 0.8497; 0.3006 0.8298 0.1791; 0.4402 0.8272 0.4549; 0.2942 0.8309 0.7616; 0.4466 0.8253 0.9679; 0.6237 0.1634 0.1021; 0.6241 0.1533 0.3496; 0.6256 0.1630 0.6000; 0.6239 0.1423 0.8520; 0.5564 0.4333 0.2032; 0.6942 0.4311 0.4829; 0.5514 0.4278 0.7349; 0.7037 0.4311 0.9754; 0.6261 0.6609 0.0902; 0.6242 0.6503 0.3409; 0.6222 0.6575 0.5968; 0.6268 0.6545 0.8490; 0.5497 0.9293 0.2190; 0.7021 0.9293 0.4846; 0.5500 0.9309 0.7048; 0.6974 0.9322 0.9937; 0.8772 0.0997 0.0893; 0.8753 0.1011 0.3416; 0.8746 0.1088 0.5909; 0.8722 0.0948 0.8432; 0.8075 0.3270 0.2147; 0.9445 0.3332 0.4560; 0.8022 0.3225 0.7340; 0.9524 0.3126 0.9617; 0.8799 0.6172 0.0896; 0.8799 0.5915 0.3401; 0.8737 0.6100 0.5959; 0.8771 0.6017 0.8458; 0.8070 0.8246 0.2245; 0.9462 0.8163 0.4526; 0.8014 0.8295 0.7432; 0.9720 0.8535 0.9509"}}, "notes_on_the_results": {"doubts": ["The cell that is listed as the polar phase is strongly distorted, and lies 40% of the way to the tetragonal phase. The other energies count from it.", "In PBEsol, the polar phase relaxed to a structure nearer to the tetragonal phase. It ended 0.29 Å rms from the pure tetragonal phase, with 0 atoms over 0.7 Å from its sites, and 22% of the way to the polar phase.", "In LDA, the polar phase relaxed to a structure nearer to the tetragonal phase. It ended 0.25 Å rms from the pure tetragonal phase, with 0 atoms over 0.7 Å from its sites, and 18% of the way to the polar phase.", "The structure found as the top of the route by the tetragonal structure lies no higher than an end of its path in HSE06 (-0.5 meV per formula unit), so it's no top there, and isn't given as a barrier.", "In r²SCAN no saddle was found near the free path's top, so it has no value there."]}, "run_times": ["tighter r²SCAN+rVV10 relaxations of the phases in our DFT code, 6 runs (95 atoms): 49 to 244 s each on 8 vCPUs (AMD EPYC, Intel Xeon).", "one route's r²SCAN+rVV10 relaxations and elastic bands in our DFT code, with starts and steps from PET-MAD, 3 runs (95 atoms): 1,036 to 2,574 s each on 8 vCPUs (AMD EPYC, Intel Xeon).", "a search for paths with PET-MAD, and its r²SCAN+rVV10 saddles in our DFT code, 2 runs (95 atoms): 1,659 to 1,836 s each on 16 vCPUs (Intel Xeon).", "r²SCAN+rVV10 single points in our DFT code, with a search for lower electronic states and Bader charges (95 atoms): 5,310 s on 8 vCPUs (Intel Xeon).", "the phases, bands and saddle relaxed again in r²SCAN, in our DFT code, with steps from PET-MAD (95 atoms): 3,913 s on 8 vCPUs (Intel Xeon).", "tighter r²SCAN relaxations of the phases in our DFT code (95 atoms): 1,362 s on 8 vCPUs (Intel Xeon).", "r²SCAN single points in our DFT code, with a search for lower electronic states (95 atoms): 1,471 s on 8 vCPUs (Intel Xeon).", "the phases, bands and saddle relaxed again in PBEsol, in our DFT code, with steps from PET-MAD (95 atoms): 319 s on 8 vCPUs (AMD EPYC).", "tighter PBEsol relaxations of the phases in our DFT code (95 atoms): 105 s on 8 vCPUs (AMD EPYC).", "PBEsol single points in our DFT code, with a search for lower electronic states (95 atoms): 160 s on 8 vCPUs (Intel Xeon).", "the phases, bands and saddle relaxed again in LDA, in our DFT code, with steps from PET-MAD (95 atoms): 1,761 s on 8 vCPUs (Intel Xeon).", "tighter LDA relaxations of the phases in our DFT code (95 atoms): 145 s on 8 vCPUs (Intel Xeon).", "LDA single points in our DFT code, with a search for lower electronic states (95 atoms): 32 s on 8 vCPUs (AMD EPYC).", "HSE06 single points in our DFT code, with a search for lower electronic states (95 atoms): 1,751 s on 16 vCPUs (AMD EPYC).", "r²SCAN+rVV10 single points in our DFT code, with a search for lower electronic states and Berry phases (95 atoms): 1,229 s on 8 vCPUs (AMD EPYC).", "r²SCAN single points in our DFT code, with a search for lower electronic states and Berry phases (95 atoms): 604 s on 8 vCPUs (AMD EPYC)."]}